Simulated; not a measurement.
{"formula": "NaNdSiS4", "space_group": "P2_1/m", "property": "refractive index and optical absorption", "method": {"name": "r²SCAN by independent particles, moved to HSE06's gap, without excitons, local fields, phonons or spin–orbit coupling", "program": "our DFT code", "known_error": "We have no test with 4f electrons held in the core, and in our tests on 54 other crystals with direct gaps over 1.2 eV, it missed the refractive index measured below the gap by 3% on average."}, "notes": ["The 4f electrons of Nd are held in the core, so every transition from or to them is missing, and the real crystal can absorb light below these onsets.", "The onsets share the error of HSE06's gap. In our tests on six semiconductors with 4f electrons in the core, HSE06's gap was narrower than the measured one, mostly an edge of absorption, by 0.35 eV on average and by up to 0.6.", "Coordinates of k are in the reciprocal axes of the conventional cell.", "The remaining notes are on the crystal's structure and ground state.", "Nd is calculated as trivalent, with its 4f electrons held in the core, so their moment and levels are left out. Its PAW file is pslibrary's, regenerated with an added f projector that was set by agreement with VASP.", "The gap in r²SCAN is usually too narrow, but the 4f levels that are left out, above all Pr's and Tb's, can really lie inside a wide gap, and make the real one narrower still."], "structure": {"cell": {"a": 6.507, "b": 6.563, "c": 7.97, "beta": 105.7}, "sites": [["Na", "2e", 0.241, 0.25, 0.437], ["Nd", "2e", 0.2734, 0.25, 0.9448], ["Si", "2e", 0.7291, 0.25, 0.8037], ["S", "2e", 0.8997, 0.25, 0.0727], ["S", "2e", 0.9301, 0.25, 0.6392], ["S", "4f", 0.4863, 0.0002, 0.2417]], "relaxed_in": "r²SCAN", "starting_structure": "a calculated one from the Alexandria database"}, "values": {"refractive_index_at_long_wavelengths": 2.21, "electronic_permittivity": 4.89, "refractive_index_at_589_nm": 2.3, "refractive_index_at_589_nm_by_polarisation": {"nearly perpendicular to the ab plane": 2.27, "along b": 2.29, "at 9° from a": 2.34}, "birefringence_at_long_wavelengths": 0.065, "birefringence_at_589_nm": 0.078, "abbe_number": 19, "onset_of_direct_absorption_at_1_per_μm_eV": 3.59, "onset_above_band_gap_eV": 0.3, "onset_of_direct_absorption_at_10_per_μm_eV": 4.27, "direct_absorption_at_589_nm_per_μm": 0, "efficiency_of_an_ideal_solar_cell_0.5_μm_thick_by_direct_absorption_percent": 0.7}, "ground_state": {"method": "r²SCAN", "program": "our DFT code", "energy_above_hull_meV_per_atom": 0, "magnetic_order_without_4f_moments": "none"}, "notes_on_the_results": {"notes": ["Every transition is moved up by 0.58 eV, which makes the least direct gap 3.50 eV, as in HSE06. The band gap in HSE06 is 3.29 eV, and without phonons nothing is absorbed between the two.", "The transition across r²SCAN's least direct gap, at a point near k = (0.49, 0, −0.26), is weak: its Kane energy 2|p|²/m is 0.07 eV, as a mean over polarisations. The first transition at that point whose mean Kane energy is 1 eV or more lies 1.40 eV higher.", "Some polarisation reaches 1 per μm at 3.51 eV, and at 4.01 eV all of them do, a spread of 0.50 eV. The first polarisation lies along b and the last perpendicular to the bc plane, 90° apart.", "Up to 11 eV, the mean ε₂, smoothed by 0.1 eV, has a peak of 8.1 at 6.9 eV."]}, "run_times": {"this_property": ["Our DFT code, HSE06 single point with band energies (14 atoms, 30 k-points, bands at 6 k-points): 3.8 min on 16 vCPUs (Intel Xeon).", "Our DFT code, r²SCAN single point with independent-particle optics (14 atoms, 60 k-points, 119 bands, k·p interpolation between the k-points): 2.1 min on 4 vCPUs (Intel Xeon).", "Our DFT code, r²SCAN single point with independent-particle optics (14 atoms, 60 k-points, 1 k-point for the optics, 38 empty bands): 32 s on 4 vCPUs (Intel Xeon).", "Together these used 71 vCPU-minutes."]}}